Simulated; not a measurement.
{"formula": "La4Ga2O9", "space_group": "P2_1/c", "property": "Bader charges", "method": {"name": "r²SCAN, with Bader's analysis of the density", "program": "our DFT code", "known_error": "In our tests on over 100 crystals, our DFT code's and VASP's mean charges of an element differed by 0.01 e in the median, and by about 0.3 e at most, in perchlorates, where our DFT code's match a calculation with all the electrons."}, "notes": ["A Bader charge is not an oxidation state: in a salt it's usually smaller, and in an alloy it also counts how the atoms share the space.", "Our own script averages the atoms' charges, and gives any maximum of the density on a bond between two like atoms of a non-metal or metalloid to those atoms.", "The remaining notes are on the crystal's structure and ground state.", "The gap in r²SCAN is typically 20 to 30% too narrow, by our tests."], "structure": {"cell": {"a": 7.985, "b": 11.212, "c": 11.615, "beta": 109.49}, "sites": [["La", "4e", 0.0222, 0.0982, 0.2867], ["La", "4e", 0.1665, 0.6233, 0.5734], ["La", "4e", 0.336, 0.1242, 0.915], ["La", "4e", 0.4745, 0.5847, 0.1915], ["Ga", "4e", 0.1537, 0.1894, 0.6185], ["Ga", "4e", 0.2787, 0.6922, 0.8704], ["O", "4e", 0.0707, 0.0094, 0.8992], ["O", "4e", 0.0659, 0.7479, 0.883], ["O", "4e", 0.1369, 0.2281, 0.4626], ["O", "4e", 0.2039, 0.037, 0.6776], ["O", "4e", 0.2675, 0.7194, 0.2333], ["O", "4e", 0.2769, 0.5365, 0.8237], ["O", "4e", 0.285, 0.2182, 0.2487], ["O", "4e", 0.4246, 0.0017, 0.105], ["O", "4e", 0.4234, 0.7329, 0.0222]], "relaxed_in": "r²SCAN", "starting_structure": "a measured one from the Crystallography Open Database"}, "values": {"mean_charges_e": {"La": 2.17, "Ga": 1.88, "O": -1.38}, "mean_basin_volumes_Å3": {"La": 19.4, "Ga": 9.8, "O": 16.4}}, "ground_state": {"method": "r²SCAN", "program": "our DFT code", "energy_above_hull_meV_per_atom": 0, "magnetic_order": "none"}, "run_times": {"this_property": ["Our DFT code, r²SCAN single point with Bader charges (60 atoms, 48 k-points): 56 s on 16 vCPUs (AMD EPYC)."]}}